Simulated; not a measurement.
{"material": "amorphous Ge₅₀Se₂₄Te₁₇S₉", "nominal_atomic_percent": {"Ge": 50.0, "S": 9.0, "Se": 24.0, "Te": 17.0}, "how_its_cells_were_made": "A learned potential (a NEP) cooled 6 melts of about 100 atoms (starting temperature 1200 K) at 0.7 K/ps, under 0.3 GPa, and another, PET-MAD, annealed them. VASP, in r²SCAN+rVV10 without spin, then relaxed each glass's atoms and volume at 0 K. The melts were cooled under a load, which was chosen to bring six trial glasses near their measured densities. So fast a quench leaves more disorder than a real glass has, and the composition may really crystallise or unmix.", "cell": "Number 5 of 6. One cell's values scatter about the glass's.", "atoms_in_the_cell": {"Ge": 50, "S": 9, "Se": 24, "Te": 17}, "structure": {"method": "A learned potential's quench, last relaxed in r²SCAN+rVV10 by our DFT code.", "cubic_cell_side_angstrom": 13.96, "positions_angstrom": {"Ge": [[3.22, 2.84, 11.03], [11.63, 13.91, 11.84], [12.79, 9.53, 6.44], [11.59, 5.4, 10.24], [6.63, 11.36, 12.76], [4.82, 9.04, 9.22], [1.59, 2.81, 5.98], [0.61, 5.69, 11.65], [11.6, 9.09, 4.28], [7.83, 10.25, 10.79], [10.0, 9.11, 11.56], [3.93, 12.81, 10.71], [1.59, 8.87, 0.23], [3.39, 6.41, 6.58], [9.14, 8.46, 3.16], [7.93, 0.62, 6.28], [8.9, 2.06, 13.53], [5.09, 1.1, 3.79], [13.43, 6.11, 6.41], [10.34, 1.66, 3.73], [6.02, 8.45, 2.11], [12.21, 4.72, 3.62], [10.55, 7.08, 0.6], [11.03, 12.15, 8.34], [4.32, 9.8, 5.43], [3.03, 0.87, 9.6], [4.32, 6.82, 11.45], [3.09, 0.08, 2.86], [5.52, 3.56, 8.44], [3.06, 10.82, 0.03], [0.62, 11.91, 9.23], [10.79, 3.86, 7.03], [3.89, 3.09, 4.83], [3.41, 11.65, 2.41], [1.24, 8.81, 2.69], [7.06, 11.54, 1.31], [9.73, 11.94, 3.61], [8.64, 3.44, 10.53], [1.19, 2.82, 2.31], [7.54, 5.39, 13.56], [12.26, 2.18, 10.77], [13.32, 8.66, 13.04], [6.66, 5.0, 2.84], [11.66, 7.97, 10.05], [10.9, 1.35, 1.07], [4.82, 11.42, 8.86], [6.58, 4.64, 11.36], [8.29, 1.14, 9.48], [4.35, 3.17, 0.65], [5.67, 11.01, 3.48]], "S": [[2.99, 8.35, 10.18], [5.89, 6.34, 0.83], [5.61, 13.25, 12.1], [13.68, 8.74, 10.82], [0.44, 8.02, 7.11], [8.01, 9.37, 1.15], [10.42, 3.26, 12.05], [8.84, 12.88, 1.8], [12.06, 2.66, 4.81]], "Se": [[11.19, 6.29, 5.75], [4.4, 1.43, 7.72], [5.28, 8.08, 7.02], [6.15, 13.19, 4.91], [5.49, 2.47, 11.75], [10.14, 13.67, 5.26], [7.14, 7.21, 4.08], [13.14, 7.74, 2.97], [0.75, 0.46, 9.03], [12.85, 6.36, 13.57], [11.9, 11.27, 3.09], [9.22, 6.88, 12.43], [6.79, 8.13, 10.23], [0.69, 4.94, 4.59], [4.93, 9.64, 13.12], [2.58, 1.25, 0.83], [3.85, 4.44, 2.84], [12.18, 11.88, 10.56], [1.31, 11.04, 3.47], [13.26, 11.89, 6.99], [12.28, 13.51, 0.18], [8.49, 10.34, 4.77], [9.44, 5.17, 8.99], [5.28, 4.68, 6.11]], "Te": [[10.62, 9.23, 7.98], [6.36, 1.63, 1.6], [1.86, 12.3, 12.2], [0.88, 0.78, 4.17], [1.16, 3.16, 12.57], [3.3, 7.7, 4.03], [7.44, 11.69, 8.53], [13.35, 4.37, 8.33], [11.16, 10.01, 13.69], [8.37, 3.0, 4.94], [2.97, 11.58, 7.05], [3.28, 4.91, 9.47], [10.85, 1.29, 8.59], [9.27, 4.69, 1.48], [8.98, 13.76, 11.87], [2.44, 6.48, 13.58], [12.76, 3.17, 1.11]]}}, "density": {"method": "The volume that VASP's r²SCAN+rVV10 gave after the learned potential's quench.", "known_error": "It was about 4% under the measured density in 32 chalcogenide glasses and films.", "g_per_cm3": 4.87}, "thermal_conductivity": {"method": "Calculated by the harmonic theory of Allen and Feldman, in r²SCAN+rVV10 without spin, by our plane-wave PAW DFT code. That relaxed the cell's atoms again at its volume, to 0.003 eV/Å, and found its force constants by perturbation theory, at 300 eV and Γ. They were interpolated to 4×4×4 wavevectors. The long-ranged forces of the Born charges are left out in this cell, where the filled and empty levels at that k-point, which may be a defect's, lie within 0.5 eV, and the levels there are smeared by 0.05 eV. A mode's diffusivity sums its couplings to the others by the heat flux, and we gave that sum's delta function a Gaussian's standard deviation of 0.41 meV, which is four spacings of the lower half of the modes. The modes have Bose–Einstein statistics, and the structure is frozen at every temperature. Anharmonicity, the long free paths of sound waves, any electrons' heat and a film's interfaces are left out.", "known_error": "It usually reads low, and it failed its check on changes. For about 35 chalcogenide glasses and films at room temperature, it gave a median of about 0.75 of the measured value, and 0.6 to 1.15 for eight in ten. Most bulk selenides read about 0.7, as did Ge₂Sb₂Te₅, the best-measured film, while one laboratory's films and two Te-rich glasses mostly read high. It followed the changes among bulk Ge–Ga–Se glasses, but among like tellurides it did worse than assuming none. Other temperatures are unchecked, and many such glasses soften or crystallise below 600 K.", "at_300_k_w_per_m_k": 0.192, "along_x_y_and_z_at_300_k_w_per_m_k": [0.184, 0.213, 0.18], "by_temperature_w_per_m_k": {"100 K": 0.171, "150 K": 0.183, "200 K": 0.189, "250 K": 0.191, "300 K": 0.192, "400 K": 0.194, "500 K": 0.195, "600 K": 0.195}}, "run_times": ["r²SCAN+rVV10 relaxation, perturbation theory and Allen–Feldman sums in our DFT code (100 atoms): 767 s on 16 vCPUs (AMD EPYC)."]}